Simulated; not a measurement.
{"formula": "PaOCl", "space_group": "C2/m", "property": "effective masses", "method": {"name": "r²SCAN+rVV10 without spin–orbit coupling or phonons, as the bare bands' conductivity masses, averaged over each edge's carriers at 300 K", "program": "The DFT code and BoltzTraP2 26.3.1"}, "notes": ["The layers lie in the ab plane.", "A carrier's mass is the harmonic mean over directions.", "The distance to the next band is the least at one k-point, among the states within 0.1 eV of the edge.", "The moments are held in their order, which a real crystal may have lost at 300 K. Another order, even of nearly the same energy, can halve or double a heavy mass.", "Values are capped at 50 mₑ. A heavier mass is only rough, and the interpolation's noise can make it far too light.", "The magnetic cell is 4 times as large as the crystal's primitive cell. That folds the bands, so the next band can be the same one, brought from another wavevector.", "In reality an actinide's 5f bands are much changed by spin–orbit coupling and by correlation, which are left out, so the figures for any edge that is made of them are only a rough guide.", "The remaining notes are on the crystal's structure and ground state.", "Few compounds of Pa have been made, so a missing competing phase is likelier than usual.", "A partly filled 5f shell has several states in r²SCAN, and a calculation can end in one that is up to 0.1 eV per atom above the lowest, with another gap and another ranking of the magnetic orders.", "r²SCAN puts the filled 5f levels of protactinium too high and the empty ones too low, so the real gap may be much wider than r²SCAN's, as it was by 1.5 to 2 eV in our tests of three dioxides.", "r²SCAN+rVV10 can choose the wrong magnetic order, or give one to a crystal that really has none."], "caution": "Some of these results are doubtful; see the notes after them.", "structure": {"cell": {"a": 6.776, "b": 3.915, "c": 9.63, "beta": 104.22}, "sites": [["Pa", "4i", 0.1212, 0, 0.3549], ["O", "4i", 0.1995, 0, 0.6107], ["Cl", "4i", 0.3861, 0, 0.1535]], "relaxed_in": "r²SCAN+rVV10", "starting_structure": "a calculated one from the Alexandria database"}, "values": {"electron_mass_mₑ": 3.3, "electron_masses_by_direction_mₑ": {"along b": 1.2, "along a": 9.4, "normal to the ab plane": "over 50"}, "electron_mass_within_layers_mₑ": 2.2, "electron_density_of_states_mass_mₑ": 6.4, "effective_density_of_conduction_states_at_300_K_per_cm3": 4e+20, "distance_to_the_next_conduction_band_of_its_spin_eV": 0.06, "hole_mass_mₑ": 17, "hole_masses_by_direction_mₑ": {"along a": 7.7, "along b": 21, "normal to the ab plane": "over 50"}, "hole_mass_within_layers_mₑ": 11, "hole_density_of_states_mass_mₑ": 13, "effective_density_of_valence_states_at_300_K_per_cm3": 1.2e+21, "distance_to_the_next_valence_band_of_its_spin_eV": 0.0}, "ground_state": {"method": "r²SCAN+rVV10", "program": "dft", "energy_above_hull_meV_per_atom": 34, "magnetic_order": "antiferromagnetic"}, "notes_on_the_results": {"notes": ["Electrons: 1.23 mₑ along b, 9.43 along a and 170 normal to the ab plane, with a harmonic mean of 3.25. Within the layers the mass runs from 1.23 mₑ along b to 9.43 along a, with a harmonic mean of 2.18. Their density-of-states mass, with all bands and valleys, is 6.37 mₑ. At the edge's own wavevector, the next band of its spin lies 0.17 eV higher. Among the states within 0.1 eV of the edge, that vertical distance falls to about 0.06 eV.", "Holes: 7.69 mₑ along a, 21.1 along b and 240 normal to the ab plane, with a harmonic mean of 16.5. Within the layers the mass runs from 7.69 mₑ along a to 21.1 along b, with a harmonic mean of 11.3. Their density-of-states mass, with all bands and valleys, is 13.0 mₑ. At the edge's own wavevector, the next band of its spin lies 0.19 eV lower. Among the states within 0.1 eV of the edge, that vertical distance falls to zero.", "The gap of these bands, 0.23 eV, is well under HSE06's, 1.20, so their edges may be other states than the real ones, or have other shapes.", "The remaining notes are on the crystal's structure and ground state.", "The crystal's relaxation moved far from the starting structure.", "The ground state's moments on protactinium are the spins alone, without the orbital moments that spin–orbit coupling brings. The real moments on protactinium, and their order, may be quite different, or they may vanish.", "In its magnetic order, a distortion shifts atoms by up to 0.04 Å, which is averaged out in the structure that is given."], "on_the_method": {"known_error": "We have no test on magnets or on bands as narrow as its electrons' and holes', whose masses depend strongly on the functional, and whose real carriers often hop as small polarons."}}, "run_times": {"this_property": ["r²SCAN+rVV10 single point with band energies, 6 runs (24 atoms, 216 k-points, spin-polarised): from 90 s (bands at 1 k-point) to 4.4 min (bands at 320 k-points) on 16 vCPUs (Intel Xeon), summing to 19 min.", "BoltzTraP2, band interpolation and Boltzmann transport (24 atoms, 22 bands, 505 irreducible k-points): 15 s on 4 vCPUs (Intel Xeon).", "Together these used 5.0 vCPU-hours."]}}